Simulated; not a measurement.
{"formula": "Cs2AgVCl6", "space_group": "C2/m", "property": "altermagnetism and spin splitting", "method": {"name": "r²SCAN+U+rVV10 (U = 1 eV on V)", "program": "dft", "known_error": "Its classing of a given order agreed with a second analysis for all 137 antiferromagnets in our tests, so it is as sure as the calculated order and structure."}, "notes": ["These values belong to the calculated collinear order, which may well not be the real one, and another order would have others.", "In the calculated order, spins are opposed in all of the V–V pairs at 6.36 Å and in none at 7.12 Å. The real crystal's pattern can be another.", "The remaining notes are on the crystal's structure and ground state.", "In our tests on five chlorides and bromides, the gap in r²SCAN with a U was up to 1.5 eV too narrow.", "r²SCAN+U+rVV10 can choose the wrong magnetic order, or give one to a crystal that really has none.", "With a U, an order of the d orbitals can distort a crystal far more than it really does."], "caution": "The crystal's structure or ground state is in some doubt; see the notes after the results.", "values": {"is_altermagnet": false, "largest_spin_moment_within_a_sphere_μB": 1.77}, "structure": {"cell": {"a": 12.326, "b": 7.123, "c": 6.357, "beta": 90.14}, "sites": [["Cs", "4i", 0.3334, 0, 0.2391], ["Ag", "2a", 0, 0, 0], ["V", "2c", 0, 0, 0.5], ["Cl", "4i", 0.161, 0, 0.7175], ["Cl", "8j", 0.0811, 0.2426, 0.2871]], "relaxed_in": "r²SCAN+U+rVV10 (U = 1 eV on V)", "starting_structure": "a calculated one, made by putting other elements into a structure from the Materials Project or the Crystallography Open Database and relaxing it with the learned potential PET-OMat"}, "ground_state": {"method": "r²SCAN+U+rVV10", "program": "dft", "energy_above_hull_meV_per_atom": 0, "magnetic_order": "antiferromagnetic", "kind_of_order_is_decided_in_this_method": false}, "notes_on_the_results": {"notes": ["It isn't an altermagnet, since a translation takes one spin's atoms to the other's, which makes the two spins' bands the same at every k-point. None of the orders that were searched is one.", "The remaining notes are on the crystal's structure and ground state.", "The crystal's structure is within 0.1 Å of space group P-3m1.", "The crystal's relaxation began in space group P-3m1 with 10 atoms in the primitive cell, and didn't keep that symmetry.", "The magnetic order is undecided, since the lowest states are too close to rank with confidence.", "The gap depends on the order: in r²SCAN+U+rVV10 and on the same k-points, another state, with a net moment of 2.0 μB per formula unit, has a gap that is 0.11 eV narrower."]}}